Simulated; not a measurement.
{"formula": "W10O29", "space_group": "P2/m", "property": "relaxed structure and ground state", "method": {"name": "r²SCAN+D3", "program": "dft", "in_general": "The crystal is relaxed with density functional theory in a plane-wave PAW code, using r²SCAN+D3, with spin. That is r²SCAN, a meta-GGA functional, with the D3(BJ) correction for dispersion forces. DFT starts from a learned potential's guess (PET-MAD or PET-OMat) where that lies near the starting structure, and from the starting structure too where the guess goes far. A few collinear magnetic orders are tried wherever a moment survives, and the relaxation keeps the starting symmetry unless such an order lowers it. All this is at 0 K, for perfectly ordered crystals, without zero-point energy, spin–orbit coupling or a Hubbard U. D3 adds an attraction between pairs of atoms, whose strength goes by their elements and their numbers of neighbours. It is used with Becke–Johnson damping and without its three-body term. D4 has one, but its pair terms differ too, since they depend on charges and have other fitted numbers. In the binding between layers, chains or molecules, that difference outweighed the triples in about half of 38 crystals that we compared. For some elements the pairs' strength can change abruptly with the number of neighbours, which put steps of up to 75 meV per atom in the energies of their measured crystals as we scaled the cells. Such steps turned up with Cr, Mn, Fe, Co, Ni, Ge, Mo, Tc, Ru, Pd, In, Sn, W, Re, Tl and Pb, though seldom with some of them."}, "notes": ["The dispersion term of r²SCAN+D3 can change abruptly with an atom's number of neighbours. As we scaled measured crystals' cells, this put steps of up to 8 meV per atom in the energies of some with W. We didn't check this crystal or its elements' references for such a step. One could make its cell and energy wrong."], "values": {"volume_Å3_per_atom": 13.75, "density_g_per_cm3": 7.13, "formation_energy_eV_per_atom": -2.298, "band_gap_eV": 0.0, "magnetic_order": "none"}, "structure": {"cell": {"a": 12.051, "b": 3.773, "c": 23.662, "beta": 94.4}, "sites": [["W", "2m", 0.0167, 0, 0.8237], ["W", "2m", 0.1135, 0, 0.3292], ["W", "2m", 0.1441, 0, 0.9737], ["W", "2m", 0.1766, 0, 0.6194], ["W", "2m", 0.2339, 0, 0.4857], ["W", "2m", 0.2725, 0, 0.1232], ["W", "2m", 0.308, 0, 0.7733], ["W", "2m", 0.3998, 0, 0.2756], ["W", "2m", 0.4354, 0, 0.9253], ["W", "2m", 0.4747, 0, 0.5682], ["O", "1a", 0, 0, 0], ["O", "1d", 0.5, 0, 0], ["O", "2m", 0.0357, 0, 0.6388], ["O", "2m", 0.0514, 0, 0.2589], ["O", "2m", 0.083, 0, 0.8955], ["O", "2m", 0.1235, 0, 0.5319], ["O", "2m", 0.1256, 0, 0.1537], ["O", "2m", 0.162, 0, 0.7904], ["O", "2m", 0.17, 0, 0.4163], ["O", "2m", 0.2091, 0, 0.0506], ["O", "2m", 0.2515, 0, 0.6867], ["O", "2m", 0.259, 0, 0.3127], ["O", "2m", 0.2914, 0, 0.9486], ["O", "2m", 0.3201, 0, 0.5742], ["O", "2m", 0.3336, 0, 0.2062], ["O", "2m", 0.3695, 0, 0.8448], ["O", "2m", 0.4011, 0, 0.4791], ["O", "2m", 0.4176, 0, 0.1032], ["O", "2m", 0.4556, 0, 0.7429], ["O", "2m", 0.4673, 0, 0.3621], ["O", "2n", 0.0189, 0.5, 0.818], ["O", "2n", 0.1131, 0.5, 0.3382], ["O", "2n", 0.1448, 0.5, 0.9732], ["O", "2n", 0.1798, 0.5, 0.6105], ["O", "2n", 0.2529, 0.5, 0.4887], ["O", "2n", 0.2707, 0.5, 0.1282], ["O", "2n", 0.3085, 0.5, 0.766], ["O", "2n", 0.4013, 0.5, 0.2845], ["O", "2n", 0.4372, 0.5, 0.9226], ["O", "2n", 0.4733, 0.5, 0.5618]], "relaxed_in": "r²SCAN+D3", "starting_structure": "a measured one from the Crystallography Open Database", "before_relaxation": {"space_group": "P2/m", "cell": {"a": 12.1, "b": 3.78, "c": 23.4, "beta": 95}, "sites": [["W", "2m", 0.019, 0, 0.822], ["W", "2m", 0.11, 0, 0.331], ["W", "2m", 0.147, 0, 0.974], ["W", "2m", 0.178, 0, 0.618], ["W", "2m", 0.24, 0, 0.483], ["W", "2m", 0.273, 0, 0.128], ["W", "2m", 0.308, 0, 0.771], ["W", "2m", 0.403, 0, 0.28], ["W", "2m", 0.437, 0, 0.923], ["W", "2m", 0.47, 0, 0.568], ["O", "1a", 0, 0, 0], ["O", "1d", 0.5, 0, 0], ["O", "2m", 0.034, 0, 0.643], ["O", "2m", 0.046, 0, 0.255], ["O", "2m", 0.083, 0, 0.898], ["O", "2m", 0.105, 0, 0.525], ["O", "2m", 0.127, 0, 0.153], ["O", "2m", 0.163, 0, 0.796], ["O", "2m", 0.175, 0, 0.407], ["O", "2m", 0.21, 0, 0.051], ["O", "2m", 0.243, 0, 0.694], ["O", "2m", 0.257, 0, 0.306], ["O", "2m", 0.292, 0, 0.948], ["O", "2m", 0.313, 0, 0.578], ["O", "2m", 0.338, 0, 0.204], ["O", "2m", 0.372, 0, 0.847], ["O", "2m", 0.4, 0, 0.474], ["O", "2m", 0.418, 0, 0.103], ["O", "2m", 0.452, 0, 0.745], ["O", "2m", 0.467, 0, 0.356], ["O", "2n", 0.019, 0.5, 0.822], ["O", "2n", 0.11, 0.5, 0.331], ["O", "2n", 0.147, 0.5, 0.974], ["O", "2n", 0.178, 0.5, 0.618], ["O", "2n", 0.24, 0.5, 0.483], ["O", "2n", 0.273, 0.5, 0.128], ["O", "2n", 0.308, 0.5, 0.771], ["O", "2n", 0.403, 0.5, 0.28], ["O", "2n", 0.437, 0.5, 0.923], ["O", "2n", 0.47, 0.5, 0.568]]}}, "measured": ["Measured at an unlisted temperature: a = 12.100 Å, b = 3.780 Å, c = 23.400 Å and β = 95.00° (Arkiv foer Kemi 1, 513, 1949; COD 1538317). The relaxed volume is 0.6% larger. In the measured cell, the relaxed fractional coordinates put every atom within 0.27 Å of its measured place. One W atom's nearest neighbours in the measured crystal include O at 1.88 Å, and in the relaxed one those two lie 2.14 Å apart."], "notes_on_the_results": {"notes": ["Relaxed W₁₀O₂₉: space group P2/m, 78 atoms in the primitive cell, 13.75 Å³ per atom, 7.13 g/cm³", "Neighbours: W1, W2, W3, W4, W6, W7, W8 and W9 have 6 O at 1.77 to 2.14 Å [WO₆ octahedron, uneven bonds, angles 73 to 101°]. W5 has 6 O at 1.76 to 2.27 Å [WO₆ octahedron, uneven bonds, angles 72 to 107°]. W10 has 6 O (5 at 1.74 to 1.94 and 1 at 2.22 Å) [WO₆ octahedron, uneven bonds, angles 74 to 106°]. O1, O2, O3, O5, O7, O8, O10, O12, O13, O16, O18, O19, O21, O22, O23, O24, O25, O26, O27, O28, O29 and O30 have 2 W at 1.79 to 2.01 Å (166 to 180° apart). O4, O9, O11, O15 and O20 have 2 W (1 at 1.74 to 1.77 and 1 at 2.04 to 2.14 Å) (168 to 179° apart). O6 has 2 W at 1.79 and 2.12 Å (115° apart). O14 and O17 have 3 W at 1.88 to 2.27 Å. The shortest W–W distance is 3.29 Å.", "DFT ends in this structure both from the starting structure and from a learned potential's guess.", "Formation energy: −2.298 eV per atom, from bcc W (space group Im-3m) and O₂ molecules.", "Magnetism: no moments. No lower state came from starting with parallel or opposed spins.", "Band gap (r²SCAN+D3): none, so it is a metal. Its Fermi level lies about 0.6 eV above a gap of about 1.2 eV, with 4 electrons between them for every 78 atoms. The density of states at the Fermi level, averaged over about 0.1 eV, is 0.10 per eV per atom."]}, "run_times": {"this_calculation": ["The learned potential PET-MAD, first guess at the structure, which DFT may not use (78 atoms): 38 s on 4 vCPUs (AMD EPYC).", "r²SCAN+D3 single point, 30 runs: from 15 s (78 atoms, 30 k-points, light settings) to 5.5 min (156 atoms, 60 k-points, spin-polarised) on 16 vCPUs, summing to 34 min.", "r²SCAN+D3 relaxation, 2 runs (78 atoms): 53 s (21 k-points, 8 steps) and 2.1 min (42 k-points, 13 steps) on 16 vCPUs (AMD EPYC).", "r²SCAN+D3 single point with band energies (78 atoms, 48 k-points, bands at 98 k-points): 5.5 min on 16 vCPUs (Intel Xeon).", "s-dftd3, D3 dispersion energies at several volumes (78 atoms): 1 s on 4 vCPUs (AMD EPYC).", "Together these used 11 vCPU-hours."]}}